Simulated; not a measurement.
{"material": "amorphous SiO₂/largely crystalline HfO₂ with an oxide layer of 50% Ce and 50% Ti", "family": "dipole layers between amorphous silica and largely crystalline hafnia", "design": {"dopant": "Ti", "codopant": "Ce", "share": 50}, "added_cations_1e14_per_cm2": {"Ce": 3.63, "Ti": 3.63}, "method": "Learned potentials made this structure. NEP89 quenched the two films, and PET-MAD relaxed them, and then, with every mass set to 25 u, melted the middle of the stack at 5000 K, held it at 3200 K for 4.5 ps, cooled it to 1400 K in 9 ps and then to 100 K, and relaxed it. r²SCAN at 500 eV (PAW, Γ point, dipole correction) then relaxed it for up to 12 steps, towards 0.12 eV/Å. Atoms tagged 0 stayed where the potentials put them, and those tagged 2 moved as one body. The undoped stacks' and crystalline oxides' values were calculated beforehand in the DFT code, with the same PAW files. A threshold shift is the vacuum step of a blank, which is the same stack with a layer of HfO₂, less this stack's.", "check_against_measurements": "This method missed its check: for six elements, differences between mean shifts were 0.32 V off, where 0.25 was allowed and predicting no change gives 0.44. That supports a large change's direction, and not its size. The other quantities are unchecked. No measured shift was compared for Ce. Measured with Ti alone, in other stacks: about +0.25 V for 1 nm of its oxide (Maeng et al., Applied Physics Letters 96, 082905, 2010).", "limits": "There is no silicon channel, gate metal or fixed charge, and the layer was put at the interface by hand. The potentials have no explicit long-range electrostatics. PET-MAD's energies favour large dipoles more than r²SCAN's do, so it probably exaggerates differences between layers. The slab's free faces can set its gap. The melt's height is fixed by an assumed volume for each oxide, which the added thickness mostly repeats.", "note": "This is one small glass. Its step scatters from glass to glass by 0.6 to 1.2 V, depending on the layer, so only the mean of many is a prediction. A state's shares are as the DFT code divides it among the atoms, and another division would give other shares.", "zero_of_the_shifts": "The blank only adds HfO₂ to HfO₂, which should shift nothing, yet its vacuum step lies 0.26 ± 0.05 V from that of the stack with no layer, for an unknown cause. So the zero of these shifts is unsure by about that much, and those from the blank were mostly more negative than the measured ones.", "threshold_shift_of_all_cells_V": {"mean": -0.348, "standard_error": 0.055, "cells": 124, "mean_from_the_stack_with_no_layer": -0.085}, "r2SCAN": {"vacuum_step_hafnia_less_silica_eV": -1.267, "slab_gap_eV": 1.416, "highest_filled_state_shares": {"O": 0.95, "Si": 0.0, "Hf": 0.04, "Ti": 0.0, "Ce": 0.0}, "lowest_empty_state_shares": {"O": 0.04, "Si": 0.0, "Hf": 0.0, "Ti": 0.0, "Ce": 0.96}, "threshold_shift_V": -0.423, "largest_force_left_eV_per_angstrom": 0.097, "dopants": {"Ce": {"effective_coordination_number": 4.23, "oxygen_bond_angstrom": 2.179, "share_of_its_oxygens_on_Si": 0.6, "share_of_its_oxygens_on_Hf": 0.27}, "Ti": {"effective_coordination_number": 4.26, "oxygen_bond_angstrom": 1.867, "share_of_its_oxygens_on_Si": 0.12, "share_of_its_oxygens_on_Hf": 0.69}}, "Si_O_Si_bridges": 42, "oxygens_on_one_Si": 12, "O_O_bonds": 0}, "structure_from_the_learned_potentials": {"cell_angstrom": [10.5, 10.5, 29.0], "elements": "O O O O O O O O O Si O O Si Si O Si Si Si O O O O O O O Si O O O O O Si O O O O O O O O O O Si Si Si O Si O O O Si O O O Si Si O O Si Si Si O Si O Si Si O O Si O Si Si O Hf O O O O O O O Hf Hf O O O Hf Hf O Hf O O O Hf Hf O Hf O O O Hf O O O O O O Hf O O O O Hf O O Hf O Hf Hf O O O O Hf O Hf O O O O O Hf O Hf Hf O Hf Hf O Hf O Hf O O O Ti O Ce O O O O O O O Ce Ce O Ti Ce O Ti O O O Ti O O", "tags": "100100010010101110101101110110001101111000110010000000101110111110110000222121121221112121122211111112121211212221111122122112111222221221222122111111111111111111111111", "positions_angstrom": [[4.305, 3.029, 9.0], [7.977, 2.748, 6.789], [0.426, 9.484, 7.371], [2.567, 8.929, 12.912], [2.584, 2.646, 5.661], [4.185, 0.449, 6.122], [9.515, 9.741, 5.184], [1.55, 5.614, 9.749], [2.039, 4.202, 7.687], [7.746, 1.691, 7.984], [9.512, 2.216, 19.518], [6.371, 1.012, 7.527], [3.117, 1.854, 9.089], [0.568, 9.525, 5.745], [4.856, 2.979, 13.765], [5.097, 4.472, 9.366], [1.615, 5.546, 11.356], [9.56, 9.828, 8.159], [6.173, 10.068, 10.326], [1.297, 8.131, 5.247], [8.672, 6.191, 9.963], [3.897, 0.543, 9.6], [8.597, 4.931, 5.547], [9.25, 8.05, 11.77], [7.451, 1.918, 9.598], [1.998, 2.589, 11.78], [0.085, 3.268, 6.159], [4.714, 3.972, 18.331], [3.935, 8.633, 10.488], [8.351, 9.051, 7.403], [9.152, 0.88, 7.989], [5.559, 10.349, 6.78], [3.156, 1.643, 12.421], [0.077, 5.773, 11.836], [2.138, 6.81, 7.423], [1.248, 8.543, 10.708], [9.634, 9.564, 9.731], [5.641, 1.887, 11.526], [2.275, 4.189, 11.923], [9.245, 4.48, 8.131], [2.243, 1.184, 7.814], [7.773, 6.522, 7.498], [9.121, 6.439, 11.497], [2.662, 8.252, 11.45], [9.147, 3.828, 6.623], [1.614, 5.299, 5.364], [4.727, 1.616, 12.845], [8.038, 7.598, 5.162], [1.598, 0.23, 5.411], [6.657, 4.666, 8.758], [1.607, 3.85, 6.169], [4.051, 5.562, 8.681], [10.165, 6.702, 6.527], [6.602, 9.758, 5.64], [6.822, 1.015, 10.809], [1.216, 6.734, 6.088], [10.464, 10.243, 12.31], [1.857, 7.489, 18.33], [4.776, 9.708, 9.563], [2.69, 1.112, 6.244], [4.525, 3.032, 15.378], [2.706, 6.663, 11.803], [10.3, 9.163, 11.148], [7.055, 4.152, 14.173], [1.776, 8.755, 14.342], [8.066, 5.465, 8.679], [5.26, 4.769, 10.958], [7.812, 0.54, 11.987], [8.619, 6.443, 6.126], [5.19, 9.317, 8.012], [2.451, 5.576, 8.436], [8.099, 9.102, 5.791], [5.639, 3.977, 22.021], [4.17, 7.477, 23.408], [2.874, 2.23, 23.783], [4.393, 2.133, 19.931], [5.316, 9.227, 23.834], [7.041, 5.76, 20.142], [7.241, 3.983, 18.184], [8.169, 3.978, 21.831], [2.938, 8.416, 15.432], [6.756, 5.727, 22.312], [1.505, 2.23, 22.309], [2.171, 10.417, 17.875], [1.752, 5.642, 20.172], [4.279, 5.713, 20.035], [1.506, 9.229, 22.306], [7.619, 4.084, 16.062], [0.067, 2.227, 23.835], [3.098, 0.519, 19.659], [9.58, 5.87, 19.777], [2.875, 9.232, 23.781], [2.873, 5.733, 23.782], [4.169, 0.477, 23.411], [8.558, 3.996, 19.708], [1.897, 2.202, 20.146], [0.659, 5.763, 18.422], [3.457, 1.869, 15.723], [8.486, 0.065, 14.553], [9.976, 0.38, 17.94], [5.814, 9.255, 18.51], [2.919, 7.479, 21.824], [9.577, 9.141, 19.781], [5.314, 5.726, 23.834], [0.846, 2.599, 16.13], [8.124, 5.73, 23.788], [4.631, 0.515, 18.032], [5.842, 2.225, 18.492], [0.389, 3.979, 22.022], [9.999, 7.505, 17.587], [0.39, 7.479, 22.021], [0.068, 9.229, 23.834], [9.42, 7.478, 23.414], [4.29, 9.293, 19.918], [0.998, 5.631, 16.27], [5.74, 5.713, 18.54], [6.265, 5.741, 16.459], [0.642, 9.205, 18.43], [4.168, 3.976, 23.412], [8.17, 0.478, 21.829], [7.044, 9.175, 20.192], [8.126, 2.23, 23.789], [8.171, 7.477, 21.83], [3.21, 3.881, 19.768], [4.68, 7.447, 18.256], [6.757, 2.229, 22.314], [3.642, 4.395, 15.546], [8.26, 7.994, 15.413], [5.858, 2.785, 16.278], [2.919, 0.479, 21.825], [5.641, 0.479, 22.022], [9.422, 0.477, 23.412], [0.391, 0.478, 22.018], [1.505, 5.73, 22.308], [3.261, 7.475, 19.752], [5.316, 2.228, 23.838], [6.757, 9.228, 22.311], [8.529, 0.464, 19.664], [5.643, 7.478, 22.021], [9.419, 3.978, 23.415], [8.125, 9.231, 23.787], [8.374, 7.502, 19.702], [2.917, 3.979, 21.827], [0.067, 5.729, 23.836], [1.989, 2.269, 10.182], [10.073, 2.259, 17.466], [2.107, 4.207, 18.058], [10.295, 1.064, 14.013], [9.008, 5.452, 15.618], [5.71, 9.109, 16.37], [1.715, 9.328, 20.178], [7.894, 5.932, 12.374], [5.198, 0.305, 13.679], [1.398, 10.294, 14.812], [0.627, 2.38, 12.597], [5.965, 5.289, 12.942], [7.192, 9.549, 13.465], [8.744, 2.383, 16.291], [1.94, 4.117, 16.254], [3.648, 10.297, 16.05], [9.918, 4.098, 18.061], [6.548, 7.507, 15.873], [0.499, 7.772, 14.473], [6.03, 7.422, 14.109], [7.111, 0.474, 18.296], [9.828, 7.005, 15.742], [7.073, 2.298, 20.172], [7.176, 7.588, 18.108]]}, "structure_after_r2SCAN": {"cell_angstrom": [10.5, 10.5, 29.0], "elements": "O O O O O O O O O Si O O Si Si O Si Si Si O O O O O O O Si O O O O O Si O O O O O O O O O O Si Si Si O Si O O O Si O O O Si Si O O Si Si Si O Si O Si Si O O Si O Si Si O Hf O O O O O O O Hf Hf O O O Hf Hf O Hf O O O Hf Hf O Hf O O O Hf O O O O O O Hf O O O O Hf O O Hf O Hf Hf O O O O Hf O Hf O O O O O Hf O Hf Hf O Hf Hf O Hf O Hf O O O Ti O Ce O O O O O O O Ce Ce O Ti Ce O Ti O O O Ti O O", "tags": "100100010010101110101101110110001101111000110010000000101110111110110000222121121221112121122211111112121211212221111122122112111222221221222122111111111111111111111111", "positions_angstrom": [[4.336, 3.02, 8.959], [7.977, 2.748, 6.789], [0.426, 9.484, 7.371], [2.826, 9.125, 12.754], [2.584, 2.646, 5.661], [4.185, 0.449, 6.122], [9.515, 9.741, 5.184], [1.571, 5.648, 9.763], [2.039, 4.202, 7.687], [7.746, 1.691, 7.984], [10.117, 2.345, 19.204], [6.371, 1.012, 7.527], [3.15, 1.851, 9.071], [0.568, 9.525, 5.745], [5.164, 3.024, 13.602], [5.099, 4.471, 9.355], [1.634, 5.605, 11.369], [9.56, 9.828, 8.159], [6.221, 10.054, 10.266], [1.297, 8.131, 5.247], [8.737, 6.227, 9.913], [3.897, 0.527, 9.607], [8.597, 4.931, 5.547], [9.329, 8.079, 11.754], [7.473, 1.944, 9.582], [2.05, 2.67, 11.757], [0.085, 3.268, 6.159], [5.273, 4.086, 18.024], [3.994, 8.57, 10.384], [8.351, 9.051, 7.403], [9.152, 0.88, 7.989], [5.559, 10.349, 6.78], [3.198, 1.773, 12.487], [0.09, 5.79, 11.843], [2.138, 6.81, 7.423], [1.301, 8.629, 10.679], [9.644, 9.593, 9.737], [5.611, 1.84, 11.388], [2.324, 4.263, 11.943], [9.245, 4.48, 8.131], [2.243, 1.184, 7.814], [7.773, 6.522, 7.498], [9.166, 6.483, 11.446], [2.728, 8.309, 11.372], [9.147, 3.828, 6.623], [1.614, 5.299, 5.364], [4.797, 1.67, 12.762], [8.038, 7.598, 5.162], [1.598, 0.23, 5.411], [6.657, 4.666, 8.758], [1.607, 3.85, 6.169], [4.051, 5.562, 8.681], [10.165, 6.702, 6.527], [6.602, 9.758, 5.64], [6.841, 1.001, 10.748], [1.216, 6.734, 6.088], [10.499, 10.274, 12.327], [2.406, 7.618, 18.011], [4.804, 9.71, 9.539], [2.69, 1.112, 6.244], [4.988, 3.174, 15.232], [2.693, 6.748, 11.826], [10.349, 9.216, 11.139], [7.362, 4.172, 13.93], [2.132, 8.917, 14.219], [8.066, 5.465, 8.679], [5.263, 4.759, 10.951], [7.831, 0.571, 11.94], [8.619, 6.443, 6.126], [5.19, 9.317, 8.012], [2.451, 5.576, 8.436], [8.099, 9.102, 5.791], [6.291, 4.103, 21.698], [4.822, 7.604, 23.085], [3.526, 2.357, 23.46], [5.006, 2.258, 19.649], [5.968, 9.354, 23.511], [7.666, 5.882, 19.817], [7.799, 4.103, 17.872], [8.821, 4.105, 21.508], [3.343, 8.583, 15.25], [7.408, 5.854, 21.989], [2.157, 2.357, 21.985], [2.736, 10.57, 17.591], [2.383, 5.768, 19.839], [4.891, 5.857, 19.723], [2.159, 9.356, 21.983], [8.098, 4.155, 15.745], [0.72, 2.354, 23.512], [3.709, 0.651, 19.362], [10.195, 5.995, 19.503], [3.527, 9.358, 23.458], [3.525, 5.86, 23.459], [4.822, 0.604, 23.088], [9.142, 4.133, 19.398], [2.507, 2.33, 19.812], [1.235, 5.887, 18.127], [3.842, 2.148, 15.706], [8.668, 0.229, 14.545], [10.545, 0.513, 17.62], [6.408, 9.39, 18.202], [3.572, 7.606, 21.501], [10.188, 9.268, 19.469], [5.966, 5.853, 23.511], [1.327, 2.76, 15.822], [8.776, 5.856, 23.464], [5.207, 0.632, 17.743], [6.425, 2.338, 18.214], [1.041, 4.106, 21.699], [10.488, 7.592, 17.322], [1.042, 7.606, 21.698], [0.72, 9.355, 23.511], [10.072, 7.605, 23.091], [4.907, 9.401, 19.593], [1.505, 5.732, 15.965], [6.314, 5.819, 18.261], [6.745, 5.785, 16.159], [1.225, 9.332, 18.124], [4.82, 4.103, 23.089], [8.822, 0.605, 21.506], [7.667, 9.291, 19.852], [8.778, 2.357, 23.466], [8.823, 7.604, 21.506], [3.792, 4.004, 19.446], [5.251, 7.566, 17.883], [7.409, 2.356, 21.991], [4.228, 4.625, 15.268], [8.67, 8.029, 15.11], [6.359, 2.828, 16.028], [3.571, 0.606, 21.502], [6.294, 0.606, 21.699], [10.074, 0.604, 23.089], [1.043, 0.605, 21.695], [2.157, 5.857, 21.985], [3.852, 7.603, 19.411], [5.968, 2.354, 23.515], [7.41, 9.355, 21.988], [9.13, 0.589, 19.345], [6.296, 7.604, 21.698], [10.072, 4.105, 23.092], [8.777, 9.358, 23.464], [8.988, 7.619, 19.362], [3.569, 4.106, 21.504], [0.719, 5.856, 23.513], [2.059, 2.317, 10.178], [10.624, 2.409, 17.193], [2.658, 4.329, 17.74], [10.521, 1.153, 14.025], [9.495, 5.49, 15.283], [6.266, 9.291, 16.039], [2.336, 9.449, 19.85], [7.883, 6.021, 12.259], [5.254, 0.381, 13.643], [1.694, 10.405, 14.749], [0.648, 2.444, 12.506], [6.037, 5.341, 12.918], [7.405, 9.641, 13.491], [9.277, 2.491, 15.992], [2.483, 4.238, 15.946], [4.142, 10.47, 15.807], [10.47, 4.241, 17.768], [6.984, 7.569, 15.691], [0.898, 7.879, 14.269], [6.317, 7.56, 13.97], [7.693, 0.598, 17.99], [10.264, 7.065, 15.495], [7.699, 2.426, 19.854], [7.724, 7.678, 17.78]]}, "run_times": ["melt and quench of 2 cells with the learned potential PET-MAD, 64 runs (168 atoms): 2,435 to 5,540 s each on 4 vCPUs (AMD EPYC, Intel Xeon).", "r²SCAN relaxation, 128 runs (168 atoms): 388 to 6,854 s each on 16 vCPUs (AMD EPYC, Intel Xeon).", "HSE06 single point, 3 runs (168 atoms): 588 to 840 s each on 16 vCPUs (AMD EPYC)."]}